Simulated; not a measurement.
{"series": "HfO2 with 1 X on cation sites and 1 anion vacancy, in a cell of 32 formula units, as a (111) film at 0% strain", "what_changes": "the element X", "about": "These values are gathered from the members' own records, and the series may have further members that aren't given here. A pair of members is compared in the methods that have both. The methods disagree on it if two put it in opposite orders, each by more than any stated margin, and it's otherwise too close to tell if one is within that margin. Signs are counted likewise. A percentage is null where the mean size is within the margin. Agreement between methods doesn't show that they're right.", "quantities": [{"quantity": "the monoclinic (P2₁/c) phase's energy over that of the polar phase in the film's named orientation, in meV per formula unit", "methods_and_checks": ["DFT, from structures that the learned potential PET-MAD proposed. Each semilocal functional has its own relaxations, and any other method is a single point on those of r²SCAN+rVV10. A film is a bulk cell, strained from its own composition's stress-free polar phase. This phase takes its lowest orientation on that plane in r²SCAN+rVV10, while the polar one that it's set against isn't turned. The other methods mostly keep that orientation, which needn't be their lowest. The nearest checks against measurements follow, for r²SCAN+rVV10. The tetragonal phase's energy over the monoclinic's at 0 K, against the heats of that change in hot HfO2 and ZrO2: 28% too high on 2 values (mark 30%); the change is 98% off. This missed our marks. Whether the dopants with which one lab found a high remanent polarisation (Y, La, Sr, Ba, Nd, Sm and Er) favour polar over monoclinic HfO2, at 6.25%, more than those with a low one (Al, Ga, In, Mg, Co and Ni): 42 of 42 pairs go the right way. This met our marks. The order within either group wasn't tested. Which way HfO2's phases move with more Y, Sr, Ba, Mg or Ce, against experiment: 5 of 6 go the right way. This met our marks. The wrong one is Mg's."], "members": [{"member": "Sr", "note": "A cell that was begun as the Pbcn phase ended nearest to the monoclinic one, 9.2 meV per formula unit lower in r²SCAN+rVV10, and isn't counted. Its own record lists a doubt. The cell that is listed as the monoclinic phase is strongly distorted, and lies 27% of the way to the polar phase.", "r²SCAN": 30.4, "PBEsol": 40.8, "LDA": 63.3, "HSE06": 15.6}, {"member": "Mg", "note": "A cell that was begun as the Pbcn phase ended nearest to the monoclinic one, 4.3 meV per formula unit lower in r²SCAN+rVV10, and isn't counted. Its own record lists a doubt. The cell that is listed as the monoclinic phase is strongly distorted, and lies 29% of the way to the tetragonal phase.", "r²SCAN": 23.7, "PBEsol": 34.2, "LDA": 55.6, "HSE06": 9.7}, {"member": "Ca", "note": "A cell that was begun as the Pbcn phase ended nearest to the monoclinic one, 4.6 meV per formula unit lower in r²SCAN+rVV10, and isn't counted. Its own record lists a doubt. The cell that is listed as the monoclinic phase is strongly distorted, and lies 26% of the way to the polar phase.", "r²SCAN": 27.3, "PBEsol": 37.8, "LDA": 59.8, "HSE06": 13.2}, {"member": "Ba", "note": "A cell that was begun as the Pbcn phase ended nearest to the monoclinic one, 14.6 meV per formula unit lower in r²SCAN+rVV10, and isn't counted. Its own record lists a doubt. The cell that is listed as the monoclinic phase is strongly distorted, and lies 27% of the way to the polar phase.", "r²SCAN": 33.0, "PBEsol": 43.2, "LDA": 65.8, "HSE06": 17.1}, {"member": "Be", "note": "Its own record lists a doubt. The cell that is listed as the monoclinic phase is strongly distorted, and lies 31% of the way to the tetragonal phase.", "PBEsol": 20.9, "LDA": 40.4, "HSE06": -2.0}]}, {"quantity": "the tetragonal (P4₂/nmc) phase's energy over that of the polar phase in the film's named orientation, in meV per formula unit", "methods_and_checks": ["DFT, from structures that the learned potential PET-MAD proposed. Each semilocal functional has its own relaxations, and any other method is a single point on those of r²SCAN+rVV10. A film is a bulk cell, strained from its own composition's stress-free polar phase. This phase takes its lowest orientation on that plane in r²SCAN+rVV10, while the polar one that it's set against isn't turned. The other methods mostly keep that orientation, which needn't be their lowest. The nearest checks against measurements follow, for r²SCAN+rVV10. The tetragonal phase's energy over the monoclinic's at 0 K, against the heats of that change in hot HfO2 and ZrO2: 28% too high on 2 values (mark 30%); the change is 98% off. This missed our marks. Whether the dopants with which one lab found a high remanent polarisation (Y, La, Sr, Ba, Nd, Sm and Er) favour polar over monoclinic HfO2, at 6.25%, more than those with a low one (Al, Ga, In, Mg, Co and Ni): 42 of 42 pairs go the right way. This met our marks. The order within either group wasn't tested. Which way HfO2's phases move with more Y, Sr, Ba, Mg or Ce, against experiment: 5 of 6 go the right way. This met our marks. The wrong one is Mg's."], "members": [{"member": "Sr", "note": "No value, as the tetragonal phase distorted past our own limits for counting it as that phase."}, {"member": "Mg", "note": "Its own record lists a doubt. The cell that is listed as tetragonal is so only on average. It has distorted with the cell's own period, and only 41% of the Hf and Zr that could have eight bonds keep them. An undistorted tetragonal phase would lie higher.", "r²SCAN+rVV10": 51.7, "r²SCAN": 51.9, "PBEsol": 46.2, "LDA": 42.4, "HSE06": 48.4}, {"member": "Ca", "note": "Its own record lists a doubt. The cell that is listed as tetragonal is so only on average. It has distorted with the cell's own period, and only 37% of the Hf and Zr that could have eight bonds keep them. An undistorted tetragonal phase would lie higher.", "r²SCAN+rVV10": 53.5, "r²SCAN": 54.0, "PBEsol": 49.0, "LDA": 39.8, "HSE06": 49.1}, {"member": "Ba", "note": "Its own record lists a doubt. The cell that is listed as tetragonal is so only on average. It has distorted with the cell's own period, and only 52% of the Hf and Zr that could have eight bonds keep them. An undistorted tetragonal phase would lie higher.", "r²SCAN+rVV10": 51.1, "r²SCAN": 53.4, "PBEsol": 44.2, "LDA": 37.3, "HSE06": 46.7}, {"member": "Be", "note": "Its own record lists a doubt. The cell that is listed as tetragonal is so only on average. It has distorted with the cell's own period, and only 59% of the Hf and Zr that could have eight bonds keep them. An undistorted tetragonal phase would lie higher.", "r²SCAN+rVV10": 32.7, "r²SCAN": 26.9, "LDA": 20.6, "HSE06": 28.3}]}, {"quantity": "the best-oriented polar phase's energy over that of the polar phase in the film's named orientation, in meV per formula unit", "methods_and_checks": ["DFT, from structures that the learned potential PET-MAD proposed. Each semilocal functional has its own relaxations, and any other method is a single point on those of r²SCAN+rVV10. A film is a bulk cell, strained from its own composition's stress-free polar phase. This phase takes its lowest orientation on that plane in r²SCAN+rVV10, while the polar one that it's set against isn't turned. The other methods mostly keep that orientation, which needn't be their lowest. The nearest checks against measurements follow, for r²SCAN+rVV10. The tetragonal phase's energy over the monoclinic's at 0 K, against the heats of that change in hot HfO2 and ZrO2: 28% too high on 2 values (mark 30%); the change is 98% off. This missed our marks. Whether the dopants with which one lab found a high remanent polarisation (Y, La, Sr, Ba, Nd, Sm and Er) favour polar over monoclinic HfO2, at 6.25%, more than those with a low one (Al, Ga, In, Mg, Co and Ni): 42 of 42 pairs go the right way. This met our marks. The order within either group wasn't tested. Which way HfO2's phases move with more Y, Sr, Ba, Mg or Ce, against experiment: 5 of 6 go the right way. This met our marks. The wrong one is Mg's."], "members": [{"member": "Sr", "r²SCAN+rVV10": 0.0, "r²SCAN": 0.0, "PBEsol": 0.0, "LDA": 0.0, "HSE06": 0.0}, {"member": "Mg", "r²SCAN+rVV10": 0.0, "r²SCAN": 0.0, "PBEsol": 0.0, "LDA": 0.0, "HSE06": 0.0}, {"member": "Ca", "r²SCAN+rVV10": 0.0, "r²SCAN": 0.0, "PBEsol": 0.0, "LDA": 0.0, "HSE06": 0.0}, {"member": "Ba", "r²SCAN+rVV10": 0.0, "r²SCAN": 0.0, "PBEsol": 0.0, "LDA": 0.0, "HSE06": 0.0}, {"member": "Be", "r²SCAN+rVV10": 0.0, "r²SCAN": 0.0, "PBEsol": 0.0, "LDA": 0.0, "HSE06": 0.0}], "agreement": {"margin": 2.0, "all methods": {"on_each_member's_sign": {"agree": 0, "disagree": 0, "too_close_to_tell": 5}, "on_each_pair's_order": {"agree": 0, "disagree": 0, "too_close_to_tell": 10}}, "r²SCAN against r²SCAN+rVV10": {"on_each_member's_sign": {"agree": 0, "disagree": 0, "too_close_to_tell": 5}, "on_each_pair's_order": {"agree": 0, "disagree": 0, "too_close_to_tell": 10}, "mean_difference": 0.0, "mean_absolute_difference_as_percent_of_the_mean_size": null, "mean_absolute_difference_in_changes_between_members_as_percent_of_their_mean_size": null}, "PBEsol against r²SCAN+rVV10": {"on_each_member's_sign": {"agree": 0, "disagree": 0, "too_close_to_tell": 5}, "on_each_pair's_order": {"agree": 0, "disagree": 0, "too_close_to_tell": 10}, "mean_difference": 0.0, "mean_absolute_difference_as_percent_of_the_mean_size": null, "mean_absolute_difference_in_changes_between_members_as_percent_of_their_mean_size": null}, "LDA against r²SCAN+rVV10": {"on_each_member's_sign": {"agree": 0, "disagree": 0, "too_close_to_tell": 5}, "on_each_pair's_order": {"agree": 0, "disagree": 0, "too_close_to_tell": 10}, "mean_difference": 0.0, "mean_absolute_difference_as_percent_of_the_mean_size": null, "mean_absolute_difference_in_changes_between_members_as_percent_of_their_mean_size": null}, "HSE06 against r²SCAN+rVV10": {"on_each_member's_sign": {"agree": 0, "disagree": 0, "too_close_to_tell": 5}, "on_each_pair's_order": {"agree": 0, "disagree": 0, "too_close_to_tell": 10}, "mean_difference": 0.0, "mean_absolute_difference_as_percent_of_the_mean_size": null, "mean_absolute_difference_in_changes_between_members_as_percent_of_their_mean_size": null}}}, {"quantity": "the polar phase's gap, in eV", "methods_and_checks": ["DFT, from structures that the learned potential PET-MAD proposed. Each semilocal functional has its own relaxations, and any other method is a single point on those of r²SCAN+rVV10. A film is a bulk cell, strained from its own composition's stress-free polar phase. The gap counts a defect's level. The nearest checks against measurements follow. The HSE06 gap, against a film of Hf0.5Zr0.5O2: 6% too high on 1 value (mark 10%). This met our marks."], "members": [{"member": "Sr", "r²SCAN+rVV10": 4.16, "r²SCAN": 4.21, "PBEsol": 3.68, "LDA": 3.64, "HSE06": 5.29}, {"member": "Mg", "r²SCAN+rVV10": 4.19, "r²SCAN": 4.28, "PBEsol": 3.77, "LDA": 3.73, "HSE06": 5.37}, {"member": "Ca", "r²SCAN+rVV10": 4.05, "r²SCAN": 4.13, "PBEsol": 3.64, "LDA": 3.59, "HSE06": 5.21}, {"member": "Ba", "r²SCAN+rVV10": 4.5, "r²SCAN": 4.52, "PBEsol": 3.93, "LDA": 3.91, "HSE06": 5.58}, {"member": "Be", "r²SCAN+rVV10": 4.21, "r²SCAN": 4.31, "PBEsol": 3.78, "LDA": 3.71, "HSE06": 5.4}], "agreement": {"margin": 0.03, "all methods": {"on_each_member's_sign": {"agree": 5, "disagree": 0}, "on_each_pair's_order": {"agree": 8, "disagree": 0, "too_close_to_tell": 2}}, "r²SCAN against r²SCAN+rVV10": {"on_each_member's_sign": {"agree": 5, "disagree": 0}, "on_each_pair's_order": {"agree": 8, "disagree": 0, "too_close_to_tell": 2}, "mean_difference": 0.068, "mean_absolute_difference_as_percent_of_the_mean_size": 1.6, "mean_absolute_difference_in_changes_between_members_as_percent_of_their_mean_size": 21.1}, "PBEsol against r²SCAN+rVV10": {"on_each_member's_sign": {"agree": 5, "disagree": 0}, "on_each_pair's_order": {"agree": 8, "disagree": 0, "too_close_to_tell": 2}, "mean_difference": -0.462, "mean_absolute_difference_as_percent_of_the_mean_size": 10.9, "mean_absolute_difference_in_changes_between_members_as_percent_of_their_mean_size": 40.0}, "LDA against r²SCAN+rVV10": {"on_each_member's_sign": {"agree": 5, "disagree": 0}, "on_each_pair's_order": {"agree": 8, "disagree": 0, "too_close_to_tell": 2}, "mean_difference": -0.506, "mean_absolute_difference_as_percent_of_the_mean_size": 12.0, "mean_absolute_difference_in_changes_between_members_as_percent_of_their_mean_size": 33.7}, "HSE06 against r²SCAN+rVV10": {"on_each_member's_sign": {"agree": 5, "disagree": 0}, "on_each_pair's_order": {"agree": 8, "disagree": 0, "too_close_to_tell": 2}, "mean_difference": 1.15, "mean_absolute_difference_as_percent_of_the_mean_size": 27.2, "mean_absolute_difference_in_changes_between_members_as_percent_of_their_mean_size": 28.4}}}, {"quantity": "the barrier to uniform reversal by the tetragonal structure, in meV per formula unit", "methods_and_checks": ["DFT, from structures that the learned potential PET-MAD proposed. Each semilocal functional has its own relaxations, and any other method is a single point on those of r²SCAN+rVV10. A film is a bulk cell, strained from its own composition's stress-free polar phase. A barrier is its top over the starting state, so it leaves out the larger climb from any lower structure on the way. Barriers have no measured values. The nearest checks against measurements follow, for r²SCAN+rVV10. The steepest slope of a uniform reversal's energy against its polarisation, on the route where it's least, against the coercive fields along c of (111) HfO2 films with Ce, Y or Zr: 7.7 times as large on 5 values (mark 50%). This missed our marks. Films switch by nuclei and moving walls."], "members": [{"member": "Sr", "r²SCAN+rVV10": 67.6, "r²SCAN": 66.8, "PBEsol": 62.6, "LDA": 64.7, "HSE06": 63.7}, {"member": "Mg", "r²SCAN+rVV10": 67.7, "r²SCAN": 66.1, "PBEsol": 62.5, "LDA": 62.7, "HSE06": 62.8}, {"member": "Ca", "r²SCAN+rVV10": 66.8, "r²SCAN": 70.2, "PBEsol": 62.1, "LDA": 61.2, "HSE06": 62.6}, {"member": "Ba", "r²SCAN+rVV10": 78.5, "r²SCAN": 73.8, "PBEsol": 70.9, "LDA": 74.7, "HSE06": 69.0}, {"member": "Be", "r²SCAN+rVV10": 59.2, "r²SCAN": 56.9, "PBEsol": 53.3, "LDA": 52.2, "HSE06": 54.9}], "agreement": {"margin": 2.0, "all methods": {"on_each_member's_sign": {"agree": 5, "disagree": 0}, "on_each_pair's_order": {"agree": 7, "disagree": 1, "too_close_to_tell": 2}}, "r²SCAN against r²SCAN+rVV10": {"on_each_member's_sign": {"agree": 5, "disagree": 0}, "on_each_pair's_order": {"agree": 7, "disagree": 0, "too_close_to_tell": 3}, "mean_difference": -1.2, "mean_absolute_difference_as_percent_of_the_mean_size": 3.8, "mean_absolute_difference_in_changes_between_members_as_percent_of_their_mean_size": 44.8}, "PBEsol against r²SCAN+rVV10": {"on_each_member's_sign": {"agree": 5, "disagree": 0}, "on_each_pair's_order": {"agree": 7, "disagree": 0, "too_close_to_tell": 3}, "mean_difference": -5.68, "mean_absolute_difference_as_percent_of_the_mean_size": 8.4, "mean_absolute_difference_in_changes_between_members_as_percent_of_their_mean_size": 17.0}, "LDA against r²SCAN+rVV10": {"on_each_member's_sign": {"agree": 5, "disagree": 0}, "on_each_pair's_order": {"agree": 7, "disagree": 0, "too_close_to_tell": 3}, "mean_difference": -4.86, "mean_absolute_difference_as_percent_of_the_mean_size": 7.2, "mean_absolute_difference_in_changes_between_members_as_percent_of_their_mean_size": 25.3}, "HSE06 against r²SCAN+rVV10": {"on_each_member's_sign": {"agree": 5, "disagree": 0}, "on_each_pair's_order": {"agree": 7, "disagree": 0, "too_close_to_tell": 3}, "mean_difference": -5.36, "mean_absolute_difference_as_percent_of_the_mean_size": 7.9, "mean_absolute_difference_in_changes_between_members_as_percent_of_their_mean_size": 30.1}}}, {"quantity": "the barrier to uniform reversal across the cation planes, in meV per formula unit", "methods_and_checks": ["DFT, from structures that the learned potential PET-MAD proposed. Each semilocal functional has its own relaxations, and any other method is a single point on those of r²SCAN+rVV10. A film is a bulk cell, strained from its own composition's stress-free polar phase. A barrier is its top over the starting state, so it leaves out the larger climb from any lower structure on the way. Barriers have no measured values. The nearest checks against measurements follow, for r²SCAN+rVV10. The steepest slope of a uniform reversal's energy against its polarisation, on the route where it's least, against the coercive fields along c of (111) HfO2 films with Ce, Y or Zr: 7.7 times as large on 5 values (mark 50%). This missed our marks. Films switch by nuclei and moving walls."], "members": [{"member": "Sr", "r²SCAN+rVV10": 161.7, "r²SCAN": 173.0, "PBEsol": 161.8, "LDA": 158.9, "HSE06": 187.5}, {"member": "Mg", "r²SCAN+rVV10": 162.1, "r²SCAN": 173.0, "PBEsol": 162.6, "LDA": 161.2, "HSE06": 187.0}, {"member": "Ca", "r²SCAN+rVV10": 166.3, "r²SCAN": 177.3, "PBEsol": 166.6, "LDA": 163.7, "HSE06": 193.0}, {"member": "Ba", "r²SCAN+rVV10": 158.3, "r²SCAN": 169.6, "PBEsol": 157.9, "LDA": 155.0, "HSE06": 183.0}, {"member": "Be", "r²SCAN+rVV10": 175.5, "r²SCAN": 190.2, "PBEsol": 172.4, "LDA": 166.6, "HSE06": 203.1}], "agreement": {"margin": 2.0, "all methods": {"on_each_member's_sign": {"agree": 5, "disagree": 0}, "on_each_pair's_order": {"agree": 9, "disagree": 0, "too_close_to_tell": 1}}, "r²SCAN against r²SCAN+rVV10": {"on_each_member's_sign": {"agree": 5, "disagree": 0}, "on_each_pair's_order": {"agree": 9, "disagree": 0, "too_close_to_tell": 1}, "mean_difference": 11.8, "mean_absolute_difference_as_percent_of_the_mean_size": 7.2, "mean_absolute_difference_in_changes_between_members_as_percent_of_their_mean_size": 20.3}, "PBEsol against r²SCAN+rVV10": {"on_each_member's_sign": {"agree": 5, "disagree": 0}, "on_each_pair's_order": {"agree": 9, "disagree": 0, "too_close_to_tell": 1}, "mean_difference": -0.52, "mean_absolute_difference_as_percent_of_the_mean_size": 0.5, "mean_absolute_difference_in_changes_between_members_as_percent_of_their_mean_size": 20.3}, "LDA against r²SCAN+rVV10": {"on_each_member's_sign": {"agree": 5, "disagree": 0}, "on_each_pair's_order": {"agree": 9, "disagree": 0, "too_close_to_tell": 1}, "mean_difference": -3.7, "mean_absolute_difference_as_percent_of_the_mean_size": 2.2, "mean_absolute_difference_in_changes_between_members_as_percent_of_their_mean_size": 42.8}, "HSE06 against r²SCAN+rVV10": {"on_each_member's_sign": {"agree": 5, "disagree": 0}, "on_each_pair's_order": {"agree": 9, "disagree": 0, "too_close_to_tell": 1}, "mean_difference": 25.9, "mean_absolute_difference_as_percent_of_the_mean_size": 15.7, "mean_absolute_difference_in_changes_between_members_as_percent_of_their_mean_size": 19.5}}}, {"quantity": "the barrier on the lowest free path found, in meV per formula unit", "methods_and_checks": ["DFT, from structures that the learned potential PET-MAD proposed. Each semilocal functional has its own relaxations, and any other method is a single point on those of r²SCAN+rVV10. A film is a bulk cell, strained from its own composition's stress-free polar phase. A barrier is its top over the starting state, so it leaves out the larger climb from any lower structure on the way. On a free path the rows of atoms needn't reverse in step, so its barrier depends on the cell's size. The main method is r²SCAN+rVV10. The other methods have only the saddle that is highest in the main one. Barriers have no measured values. The nearest checks against measurements follow, for r²SCAN+rVV10. The steepest slope of a uniform reversal's energy against its polarisation, on the route where it's least, against the coercive fields along c of (111) HfO2 films with Ce, Y or Zr: 7.7 times as large on 5 values (mark 50%). This missed our marks. Films switch by nuclei and moving walls."], "members": [{"member": "Sr", "r²SCAN+rVV10": 50.8, "r²SCAN": 49.7, "PBEsol": 46.7, "LDA": 50.7, "HSE06": 48.0}, {"member": "Mg", "r²SCAN+rVV10": 46.3, "r²SCAN": 40.0, "PBEsol": 38.0, "LDA": 45.7, "HSE06": 36.1}, {"member": "Ca", "r²SCAN+rVV10": 52.9, "r²SCAN": 52.5, "PBEsol": 50.4, "LDA": 53.7, "HSE06": 51.0}, {"member": "Ba", "r²SCAN+rVV10": 51.7, "r²SCAN": 50.5, "PBEsol": 47.1, "LDA": 50.6, "HSE06": 48.1}, {"member": "Be", "r²SCAN": 45.9, "PBEsol": 42.1, "LDA": 40.8, "HSE06": 45.1}]}, {"quantity": "the polarisation that reverses by the tetragonal structure, in μC/cm²", "methods_and_checks": ["DFT, from structures that the learned potential PET-MAD proposed. Each semilocal functional has its own relaxations, and any other method is a single point on those of r²SCAN+rVV10. A film is a bulk cell, strained from its own composition's stress-free polar phase. The nearest checks against measurements follow, for r²SCAN+rVV10. The polarisation by the tetragonal route, against spontaneous ones inferred from Y-doped HfO2 films: 12% off on 3 values (mark 20%). This met our marks. That polarisation, against √3 times the remanent one of (111) HfO2 films with Ce, Y or Zr: 2.1 times as large on 5 values (mark 20%); the changes are 46% off; 2 of 2 go the right way. This missed our marks. A remanent value counts only the part of a film that is polar and switches."], "members": [{"member": "Sr", "r²SCAN+rVV10": 49.3, "r²SCAN": 47.6, "PBEsol": 49.7}, {"member": "Mg", "r²SCAN+rVV10": 50.1, "PBEsol": 50.4, "LDA": 52.6}, {"member": "Ca", "r²SCAN+rVV10": 49.4, "r²SCAN": 47.9, "PBEsol": 49.9, "LDA": 52.1}, {"member": "Ba", "r²SCAN+rVV10": 49.0, "r²SCAN": 47.1, "PBEsol": 49.4, "LDA": 51.6}, {"member": "Be", "r²SCAN+rVV10": 50.3, "PBEsol": 50.6, "LDA": 53.2}]}, {"quantity": "the polarisation that reverses across the cation planes, in μC/cm²", "methods_and_checks": ["DFT, from structures that the learned potential PET-MAD proposed. Each semilocal functional has its own relaxations, and any other method is a single point on those of r²SCAN+rVV10. A film is a bulk cell, strained from its own composition's stress-free polar phase. The nearest checks against measurements follow, for r²SCAN+rVV10. The polarisation by the tetragonal route, against spontaneous ones inferred from Y-doped HfO2 films: 12% off on 3 values (mark 20%). This met our marks. That polarisation, against √3 times the remanent one of (111) HfO2 films with Ce, Y or Zr: 2.1 times as large on 5 values (mark 20%); the changes are 46% off; 2 of 2 go the right way. This missed our marks. A remanent value counts only the part of a film that is polar and switches."], "members": [{"member": "Sr", "r²SCAN+rVV10": 65.9, "r²SCAN": 67.1, "PBEsol": 65.7, "LDA": 65.4}, {"member": "Mg", "r²SCAN+rVV10": 66.9, "r²SCAN": 68.0, "PBEsol": 66.6, "LDA": 66.3}, {"member": "Ca", "r²SCAN+rVV10": 66.6, "r²SCAN": 67.7, "PBEsol": 66.3, "LDA": 66.1}, {"member": "Ba", "r²SCAN+rVV10": 64.8, "r²SCAN": 66.3, "PBEsol": 64.9, "LDA": 64.5}, {"member": "Be", "r²SCAN+rVV10": 70.2, "r²SCAN": 71.5, "PBEsol": 70.1, "LDA": 69.7}], "agreement": {"margin": 0.3, "all methods": {"on_each_member's_sign": {"agree": 5, "disagree": 0}, "on_each_pair's_order": {"agree": 9, "disagree": 0, "too_close_to_tell": 1}}, "r²SCAN against r²SCAN+rVV10": {"on_each_member's_sign": {"agree": 5, "disagree": 0}, "on_each_pair's_order": {"agree": 9, "disagree": 0, "too_close_to_tell": 1}, "mean_difference": 1.24, "mean_absolute_difference_as_percent_of_the_mean_size": 1.9, "mean_absolute_difference_in_changes_between_members_as_percent_of_their_mean_size": 8.5}, "PBEsol against r²SCAN+rVV10": {"on_each_member's_sign": {"agree": 5, "disagree": 0}, "on_each_pair's_order": {"agree": 9, "disagree": 0, "too_close_to_tell": 1}, "mean_difference": -0.16, "mean_absolute_difference_as_percent_of_the_mean_size": 0.3, "mean_absolute_difference_in_changes_between_members_as_percent_of_their_mean_size": 8.5}, "LDA against r²SCAN+rVV10": {"on_each_member's_sign": {"agree": 5, "disagree": 0}, "on_each_pair's_order": {"agree": 9, "disagree": 0, "too_close_to_tell": 1}, "mean_difference": -0.48, "mean_absolute_difference_as_percent_of_the_mean_size": 0.7, "mean_absolute_difference_in_changes_between_members_as_percent_of_their_mean_size": 5.1}}}]}